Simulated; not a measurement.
{"material": "P6/mmm AlB₂(10-11) on P6₃/mmc MnAs(10-11)", "family": "joints between two conductors", "design": {"substrate": "MnAs", "film": "AlB2", "fit": 1}, "method": "One abrupt interface between two stoichiometric slabs in vacuum, at 0 K, with the film strained to the substrate. Indices are on the axes of each space group's standard setting. Each crystal was relaxed beforehand in r²SCAN+rVV10 in VASP. The learned potential PET-MAD ranked its faces and endings, and with D3 chose the arrangement, and but for magnetic metals and some other magnets set the film's thinning and inner displacements and each slab's far face, which DFT holds as they are. r²SCAN+rVV10 in our DFT code (PAW, 480 eV, dipole correction) relaxed up to 6 Å on each side of the interface, and the same atoms of each slab alone, for up to three pairs of endings. The values are those of the pair with the highest work of separation less the cost of its two cuts, which is the potential's less what the bare slabs gain in DFT.", "check_against_measurements": {"summary": "The works were compared with published values for 30 pairs. The 6 pairs of solid elements, whose values rest on estimated surface energies, were 0.27 J/m² off (root mean square), but the 24 of a metal on a carbide, nitride or boride, mostly measured as liquid drops and then raised by 28% (the median by which the solid metals' calculated surface energies exceed their liquids' measured surface tensions), were 1.3 J/m² too high on average, and their differences hardly beat predicting none (1.15 against 1.26 J/m²). The work functions of 41 faces, nearly all of elements, were 0.31 eV off, and 0.11 eV too low on average. Works between other compounds, and the distance, are unchecked. About a fifth of the library was added after this comparison: most of its magnets, ordered alloys and semimetals, every crystal of over 24 atoms, and those with Pr, Nd or a noble gas.", "properties": {"work of separation": {"bar": "missed, with an error in a change of 1.18 J/m², against a bar of 0.45 and 1.44 for predicting no change", "least_change_taken_as_resolved": "1.45 J/m²"}, "contact potential": {"bar": "missed, with an error in a change of 0.41 eV, against a bar of 0.30 and 0.82 for predicting no change", "least_change_taken_as_resolved": "0.45 eV"}}}, "warnings": ["r²SCAN often makes a magnetic metal's moments too large, as it may MnAs's.", "Nothing tests how far the two crystals would react in time, or whether this interface could be grown. Other faces, endings or oxygen contents can give very different values."], "substrate": {"formula": "MnAs", "space_group": "P6_3/mmc", "lattice_lengths_A": [3.736, 3.736, 5.686], "face": "(10-11)", "cells_in_the_ending": 1, "outer_planes_before_relaxing": "Mn, MnAs at 1.3 Å, As at 1.6 Å, Mn at 2.8 Å", "on_the_relaxed_bare_face": "each element's outermost atom lies at a depth of 0.0 Å for Mn and 0.9 Å for As", "bare_work_function_eV": 3.5}, "film": {"formula": "AlB2", "space_group": "P6/mmm", "lattice_lengths_A": [2.988, 2.988, 3.265], "face": "(10-11)", "cells_in_the_ending": 1, "outer_planes_before_relaxing": "B, Al at 0.3 Å, B at 0.7 Å, B at 2.0 Å", "on_the_relaxed_bare_face": "each element's outermost atom lies at a depth of 0.0 Å for Al and 0.1 Å for B", "note": "The lattice lengths are the unstrained crystal's, and the bare levels the strained film's.", "bare_work_function_eV": 4.42}, "fit": "6 cells of AlB₂(10-11) on 3 of MnAs(10-11), with [1-543] along [1-10-1], in 73.3 Å² and 168 atoms; the film is strained by +0.9% and −2.7% in the plane and +1.4% along its normal", "values": {"work_of_separation_J_per_m2": 1.82, "shortest_distance_across_A": 2.05, "contact_potential_eV": 0.92}, "standard_errors": {}, "definitions": {"work_of_separation_J_per_m2": "The energy to part the interface into two relaxed slabs, with the film still strained.", "shortest_distance_across_A": "The shortest distance between an atom of the substrate and one of the film.", "contact_potential_eV": "The film's work function less the substrate's, on the bare faces that join."}, "search": ["the learned potential PET-MAD, with D3's dispersion, relaxed 32 placings of 2 pairs of endings, and has a work of separation of 3.73 J/m² for this one", "MnAs ends, before relaxing and in one cell of its face, in Mn, MnAs at 1.3 Å, As at 1.6 Å, Mn at 2.8 Å", "AlB₂ ends, before relaxing and in one cell of its face, in B, Al at 0.3 Å, B at 0.7 Å, B at 2.0 Å", "the potential has no spin, and was given V in place of Mn", "in the search, magnetic MnAs kept its bulk's structure throughout"], "other_endings": ["in the same DFT with MnAs ending in MnAs, As at 0.5 Å, Mn at 1.6 Å, MnAs at 2.9 Å, which ranks 0.33 J/m² behind: contact potential −0.48 eV and work of separation 1.58 J/m², with a bare work function of 4.90 eV for MnAs and B–As nearest across (its joined cell's furthest atom, of As, moved 0.46 Å)"], "bonding": "shortest distance across 2.05 Å (B–Mn, the film's atom first); contacts within 1.17 times their covalent radii and 0.7 Å of both atoms' shortest: B–Mn 13.6 per nm² at 2.05–2.54 Å, B–As 1.4 per nm² at 2.12 Å, Al–Mn 12.3 per nm² at 2.37–2.91 Å, Al–As 2.7 per nm² at 2.61–2.67 Å", "magnetism": ["bulk MnAs is ferromagnetic, with 3.8 µB on Mn and 3.6 µB for each formula unit, which came lowest from 6 collinear starts in VASP's r²SCAN before it was relaxed, by 61 meV for each magnetic atom; longer and non-collinear orders weren't tried, and the real crystal's may differ", "in our DFT code's spheres, which differ from VASP's, its magnetic atoms nearest the interface have 2.6 to 3.0 µB on Mn, against 4.0 µB on Mn at the bare face; inside the slab they have 3.7 µB on Mn", "with spins started as in the bulk, the joined cell has 104.5 µB, and its parts 111.3"], "moments_of_the_structures_atoms_bohr_magnetons": [-0.27, 3.85, -0.3, 3.66, -0.21, 3.64, -0.17, 3.69, -0.16, 3.69, -0.16, 3.71, -0.16, 3.64, -0.17, 3.6, -0.12, 3.67, -0.15, 2.57, -0.28, 3.85, -0.3, 3.66, -0.21, 3.65, -0.17, 3.7, -0.16, 3.73, -0.16, 3.69, -0.15, 3.53, -0.18, 3.78, -0.15, 3.53, -0.03, 3.03, -0.27, 3.85, -0.29, 3.66, -0.21, 3.65, -0.17, 3.7, -0.16, 3.66, -0.17, 3.67, -0.17, 3.74, -0.16, 3.77, -0.16, 3.48, -0.13, 2.66, 0.0, -0.0, -0.0, 0.0, 0.0, 0.0, 0.0, -0.0, -0.0, 0.0, -0.0, -0.0, -0.0, -0.0, 0.01, 0.01, -0.02, -0.04, -0.0, 0.0, 0.0, -0.0, 0.0, -0.0, -0.0, -0.0, 0.0, 0.0, -0.0, 0.0, -0.0, 0.0, -0.0, -0.0, 0.01, -0.05, 0.01, -0.0, -0.0, 0.0, 0.0, 0.0, -0.0, 0.0, -0.0, 0.0, -0.0, -0.0, -0.0, 0.0, -0.0, -0.0, -0.01, -0.04, -0.01, 0.0, 0.0, -0.0, -0.0, -0.0, 0.0, -0.0, 0.0, 0.0, 0.0, 0.0, 0.0, -0.0, -0.01, 0.0, -0.03, -0.03, 0.0, -0.0, -0.0, 0.0, 0.0, 0.0, -0.0, -0.0, 0.0, 0.0, -0.0, -0.0, 0.0, -0.0, -0.0, -0.0, -0.02, -0.04, -0.0, 0.0, 0.0, -0.0, 0.0, 0.0, -0.0, 0.0, 0.0, -0.0, -0.0, 0.0, 0.0, 0.0, 0.01, -0.01, -0.03, -0.0], "structure": {"cell_A": [[-5.604, -6.542, 0.0], [5.604, -6.542, 0.0], [0.0, 0.0, 38.4]], "symbols": "As Mn As Mn As Mn As Mn As Mn As Mn As Mn As Mn As Mn As Mn As Mn As Mn As Mn As Mn As Mn As Mn As Mn As Mn As Mn As Mn As Mn As Mn As Mn As Mn As Mn As Mn As Mn As Mn As Mn As Mn B Al B B Al B B Al B B Al B B Al B B Al B B Al B B Al B B Al B B Al B B Al B B Al B B Al B B Al B B Al B B Al B B Al B B Al B B Al B B Al B B Al B B Al B B Al B B Al B B Al B B Al B B Al B B Al B B Al B B Al B B Al B B Al B B Al B B Al B B Al B B Al B", "substrate_atoms": 60, "positions_from_the_learned_potential_A": [[-1.87, -5.7, 6.69], [0.0, -3.93, 6.93], [3.74, -8.7, 7.16], [0.0, -6.4, 8.33], [0.0, -4.1, 9.5], [-1.87, -2.33, 9.74], [-0.0, -0.56, 9.97], [-1.87, -4.8, 11.14], [-1.87, -2.5, 12.32], [0.0, -0.73, 12.55], [-0.0, -5.5, 12.78], [0.0, -3.2, 13.96], [0.0, -0.9, 15.13], [0.0, -5.67, 15.36], [-1.87, -3.9, 15.6], [3.74, -8.14, 16.77], [0.0, -5.84, 17.94], [-1.87, -4.07, 18.17], [-0.0, -2.3, 18.41], [-1.87, -6.54, 19.58], [1.87, -5.7, 6.69], [-1.87, -10.47, 6.93], [-3.74, -8.7, 7.16], [3.74, -6.4, 8.33], [-1.87, -10.64, 9.5], [1.87, -2.33, 9.74], [-1.87, -7.1, 9.97], [1.87, -4.8, 11.14], [1.87, -2.5, 12.32], [-1.87, -7.27, 12.55], [3.74, -5.5, 12.78], [-1.87, -9.74, 13.96], [-1.87, -7.44, 15.13], [3.74, -5.67, 15.36], [1.87, -3.9, 15.6], [-3.74, -8.14, 16.77], [3.74, -5.84, 17.94], [1.87, -4.07, 18.17], [-1.87, -8.84, 18.41], [1.87, -6.54, 19.58], [0.0, -12.24, 6.69], [1.87, -10.47, 6.93], [-0.0, -8.7, 7.16], [-3.74, -6.4, 8.33], [1.87, -10.64, 9.5], [0.0, -8.87, 9.74], [1.87, -7.1, 9.97], [0.0, -11.34, 11.14], [0.0, -9.04, 12.32], [1.87, -7.27, 12.55], [-3.74, -5.5, 12.78], [1.87, -9.74, 13.96], [1.87, -7.44, 15.13], [-3.74, -5.67, 15.36], [-0.0, -10.44, 15.6], [0.0, -8.14, 16.77], [-3.74, -5.84, 17.94], [0.0, -10.61, 18.17], [1.87, -8.84, 18.41], [0.0, 0.0, 19.58], [3.29, -6.33, 31.71], [-1.49, -10.78, 31.59], [4.9, -6.33, 31.17], [-0.32, -0.77, 29.78], [3.27, -6.22, 29.45], [-1.53, -10.54, 29.12], [-1.16, -11.53, 27.76], [-0.36, -0.6, 27.42], [3.23, -6.02, 27.07], [3.59, -7.0, 25.7], [-1.21, -11.32, 25.37], [5.17, -6.95, 25.01], [2.78, -4.68, 23.74], [3.58, -6.78, 23.28], [-1.27, -11.1, 22.99], [-0.98, -11.93, 21.51], [2.83, -4.23, 20.62], [3.52, -6.58, 20.97], [-2.32, -4.15, 31.71], [-1.49, -2.06, 31.59], [-0.7, -4.15, 31.17], [-0.32, -5.13, 29.78], [-2.33, -4.04, 29.45], [-1.53, -1.81, 29.12], [-1.16, -2.81, 27.76], [-0.36, -4.96, 27.42], [-2.37, -3.84, 27.07], [-2.01, -4.82, 25.7], [-1.21, -2.62, 25.36], [-0.43, -4.78, 25.04], [2.77, -9.02, 23.7], [-2.09, -4.65, 23.27], [-1.27, -2.5, 22.98], [-0.88, -3.56, 21.61], [2.69, -8.87, 21.18], [-2.15, -4.54, 20.81], [0.49, -11.78, 31.71], [1.31, -9.69, 31.59], [-3.51, -5.24, 31.17], [-3.12, -6.22, 29.78], [0.47, -11.67, 29.45], [1.27, -9.45, 29.12], [1.65, -10.44, 27.76], [-3.17, -6.05, 27.42], [0.43, -11.47, 27.07], [-4.82, -5.91, 25.7], [1.59, -10.23, 25.37], [-3.24, -5.85, 25.01], [-0.06, -10.06, 23.68], [0.69, -12.13, 23.31], [1.55, -10.0, 23.04], [1.86, -10.87, 21.61], [-0.17, -9.51, 20.48], [0.54, -11.53, 20.78], [0.49, -3.06, 31.71], [-4.3, -7.51, 31.59], [2.1, -3.06, 31.17], [2.48, -4.04, 29.78], [0.47, -2.95, 29.45], [-4.34, -7.26, 29.12], [-3.96, -8.26, 27.76], [2.44, -3.87, 27.42], [0.43, -2.75, 27.07], [0.79, -3.73, 25.7], [-4.02, -8.05, 25.35], [2.39, -3.67, 25.05], [-0.06, -1.41, 23.65], [0.79, -3.6, 23.36], [-4.06, -7.9, 22.98], [1.95, -2.46, 21.65], [-0.11, -1.59, 21.3], [0.78, -3.56, 21.08], [0.49, -7.42, 31.71], [1.31, -5.33, 31.59], [2.1, -7.42, 31.17], [2.48, -8.4, 29.78], [0.47, -7.31, 29.45], [1.27, -5.08, 29.12], [1.65, -6.08, 27.76], [2.44, -8.23, 27.42], [0.43, -7.11, 27.07], [0.79, -8.09, 25.7], [1.6, -5.89, 25.39], [2.39, -8.04, 25.04], [-0.04, -5.79, 23.71], [0.75, -7.91, 23.31], [1.58, -5.73, 23.11], [1.94, -6.69, 21.74], [-0.09, -5.56, 21.32], [0.72, -7.65, 21.05], [-2.32, -8.51, 31.71], [-1.49, -6.42, 31.59], [-0.7, -8.51, 31.17], [-0.32, -9.49, 29.78], [-2.33, -8.4, 29.45], [-1.53, -6.17, 29.12], [-1.16, -7.17, 27.76], [-0.36, -9.32, 27.42], [-2.37, -8.2, 27.07], [-2.01, -9.18, 25.7], [-1.23, -6.98, 25.37], [-0.43, -9.12, 25.06], [-2.87, -6.81, 23.62], [-2.03, -8.98, 23.25], [-1.25, -6.82, 23.06], [-0.93, -7.68, 21.57], [-3.54, -6.55, 21.26], [-2.19, -8.56, 20.84]], "relaxed_positions_A": [[-1.87, -5.7, 6.69], [0.0, -3.93, 6.93], [3.74, -8.7, 7.16], [0.0, -6.4, 8.33], [0.0, -4.1, 9.5], [-1.87, -2.33, 9.74], [0.0, -0.56, 9.97], [-1.87, -4.8, 11.14], [-1.87, -2.5, 12.32], [0.0, -0.73, 12.55], [0.0, -5.5, 12.78], [0.0, -3.2, 13.96], [0.0, -0.88, 15.11], [0.01, -5.7, 15.33], [-1.86, -3.94, 15.63], [3.76, -8.14, 16.71], [0.07, -5.85, 17.87], [-1.85, -4.17, 18.31], [-0.07, -2.27, 18.44], [-1.53, -6.65, 19.48], [1.87, -5.7, 6.69], [-1.87, -10.47, 6.93], [-3.74, -8.7, 7.16], [3.74, -6.4, 8.33], [-1.87, -10.64, 9.5], [1.87, -2.33, 9.74], [-1.87, -7.1, 9.97], [1.87, -4.8, 11.14], [1.87, -2.5, 12.32], [-1.87, -7.27, 12.55], [3.74, -5.5, 12.78], [-1.87, -9.74, 13.96], [-1.88, -7.47, 15.17], [3.72, -5.68, 15.28], [1.86, -3.94, 15.64], [-3.79, -8.22, 16.81], [3.67, -5.71, 17.77], [1.69, -4.06, 18.47], [-1.83, -9.11, 18.71], [1.98, -6.66, 19.3], [0.0, -12.24, 6.69], [1.87, -10.47, 6.93], [0.0, -8.7, 7.16], [-3.74, -6.4, 8.33], [1.87, -10.64, 9.5], [0.0, -8.87, 9.74], [1.87, -7.1, 9.97], [0.0, -11.34, 11.14], [0.0, -9.04, 12.32], [1.87, -7.27, 12.55], [-3.74, -5.5, 12.78], [1.87, -9.74, 13.96], [1.87, -7.45, 15.09], [-3.72, -5.69, 15.39], [0.01, -10.48, 15.58], [-0.0, -8.18, 16.77], [-3.66, -5.99, 18.04], [0.15, -10.69, 18.12], [1.96, -8.95, 18.26], [-0.22, 0.08, 19.33], [3.27, -6.28, 31.62], [-1.51, -10.73, 31.5], [4.88, -6.28, 31.08], [-0.34, -0.72, 29.69], [3.26, -6.17, 29.36], [-1.55, -10.49, 29.03], [-1.17, -11.48, 27.67], [-0.38, -0.55, 27.33], [3.22, -5.97, 26.98], [3.57, -6.95, 25.61], [-1.23, -11.27, 25.24], [5.16, -6.89, 24.91], [2.74, -4.6, 23.59], [3.56, -6.78, 23.14], [-1.32, -11.04, 22.86], [-0.97, -11.98, 21.45], [2.64, -4.5, 20.96], [3.55, -6.68, 20.86], [-2.33, -4.1, 31.62], [-1.51, -2.01, 31.5], [-0.72, -4.1, 31.08], [-0.34, -5.08, 29.69], [-2.35, -3.99, 29.36], [-1.55, -1.76, 29.03], [-1.17, -2.76, 27.67], [-0.38, -4.91, 27.33], [-2.39, -3.79, 26.98], [-2.03, -4.77, 25.61], [-1.23, -2.58, 25.26], [-0.43, -4.73, 24.94], [2.76, -9.0, 23.58], [-2.08, -4.64, 23.08], [-1.26, -2.46, 22.9], [-0.88, -3.48, 21.49], [2.69, -8.88, 20.77], [-2.11, -4.51, 20.72], [0.47, -11.74, 31.62], [1.29, -9.64, 31.5], [-3.52, -5.19, 31.08], [-3.14, -6.17, 29.69], [0.45, -11.63, 29.36], [1.25, -9.4, 29.03], [1.63, -10.39, 27.67], [-3.18, -6.0, 27.33], [0.41, -11.42, 26.98], [-4.83, -5.86, 25.61], [1.57, -10.2, 25.24], [-3.24, -5.8, 24.92], [-0.07, -10.02, 23.52], [0.69, -12.14, 23.08], [1.55, -10.01, 22.88], [1.89, -10.94, 21.43], [-0.05, -9.64, 20.63], [0.53, -11.71, 20.73], [0.47, -3.01, 31.62], [-4.31, -7.46, 31.5], [2.08, -3.01, 31.08], [2.46, -3.99, 29.69], [0.45, -2.9, 29.36], [-4.35, -7.22, 29.03], [-3.97, -8.21, 27.67], [2.42, -3.82, 27.33], [0.41, -2.7, 26.98], [0.77, -3.68, 25.61], [-4.02, -8.0, 25.23], [2.35, -3.61, 24.93], [-0.07, -1.35, 23.54], [0.78, -3.52, 23.18], [-4.09, -7.78, 22.83], [1.91, -2.28, 21.47], [-0.21, -1.45, 21.14], [0.75, -3.39, 20.84], [0.47, -7.38, 31.62], [1.29, -5.28, 31.5], [2.08, -7.37, 31.08], [2.46, -8.35, 29.69], [0.45, -7.26, 29.36], [1.25, -5.04, 29.03], [1.63, -6.03, 27.67], [2.42, -8.18, 27.33], [0.41, -7.06, 26.98], [0.77, -8.04, 25.61], [1.58, -5.84, 25.26], [2.37, -8.0, 24.94], [-0.04, -5.72, 23.59], [0.77, -7.88, 23.13], [1.56, -5.65, 22.9], [1.95, -6.68, 21.56], [-0.01, -5.47, 21.05], [0.74, -7.66, 20.88], [-2.33, -8.47, 31.62], [-1.51, -6.37, 31.5], [-0.72, -8.46, 31.08], [-0.34, -9.44, 29.69], [-2.35, -8.35, 29.36], [-1.55, -6.13, 29.03], [-1.17, -7.12, 27.67], [-0.38, -9.27, 27.33], [-2.39, -8.15, 26.98], [-2.03, -9.14, 25.61], [-1.22, -6.94, 25.24], [-0.44, -9.08, 24.93], [-2.86, -6.76, 23.54], [-2.04, -8.9, 23.05], [-1.24, -6.75, 22.92], [-0.89, -7.62, 21.46], [-3.5, -6.59, 20.79], [-2.18, -8.48, 20.7]], "largest_force_eV_per_A": 0.075}, "run_times": ["structure search with the learned potential PET-MAD and D3 (168 atoms): 342 s on 16 vCPUs (Intel Xeon).", "r²SCAN+rVV10 relaxation of a slab in our DFT code, 5 runs (60 to 168 atoms): 88 to 1,571 s each on 16 vCPUs (AMD EPYC, Intel Xeon).", "r²SCAN+rVV10 single point of a slab in our DFT code, 4 runs (60 to 168 atoms): 53 to 626 s each on 16 vCPUs (AMD EPYC, Intel Xeon).", "r²SCAN+rVV10 single point of a slab in our DFT code (168 atoms): 235 s on 60 vCPUs (AMD EPYC)."]}